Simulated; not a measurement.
{"formula": "FeGaO3", "space_group": "Pna2_1", "property": "spontaneous polarisation and its reversal", "method": {"name": "r²SCAN+U (U = 2.5 eV on Fe), by the Berry phase along a path from a relaxed non-polar structure, at 0 K", "program": "The DFT code, with our own scripts for that structure, the path, the branch and the barrier", "known_error": "In our tests on 22 ferroelectric phases, the polarisation at 0 K was typically 28% from the one measured at finite temperature and usually too high, by half or more in all five with barriers under 5 meV per atom. At worst it was 6.6 times the measured one in SrBi₂Ta₂O₉ and 3.5 times in Sn₂P₂S₆, or 1.9 and 2.3 times other published values, which we took up only after seeing those misses. No measurement tests the barrier or the field."}, "notes": ["The polarisation by this route is the change from the reference, a non-polar structure halfway to the reversed crystal, on the one branch that the Berry phase follows over 12 points of a path from there to the crystal, which are interpolated and not relaxed. It is the charge that this route carries, and one that moves other atoms, or turns whole molecules, can give another size or the opposite sign.", "The reference was relaxed with its symmetry held, and is given with its own axes, origin and order of sites.", "The ideal field comes from the path's steepest slope of the energy against the polarisation, with the whole crystal turning over at once. Real crystals switch at far lower fields, by moving the walls between domains, if they don't break down first.", "Of six far references that were found, DFT was given only the two that a learned potential, PET-OMat, chose after relaxing each itself. No value here is the potential's.", "The remaining notes are on the crystal's structure and ground state.", "In our tests on oxides, the gap in r²SCAN with a U missed measured ones by 0.5 eV on average, and was about as often too wide as too narrow.", "r²SCAN+U can choose the wrong magnetic order, or give one to a crystal that really has none."], "caution": "Some of these results are doubtful; see the notes after them.", "values": {"spontaneous_polarisation_μC_per_cm2": null, "switching_barrier_upper_bound_meV_per_atom": 116, "polar_well_depth_upper_bound_meV_per_atom": 107, "ideal_switching_field_upper_bound_MV_per_cm": 193, "polarisation_by_this_route_μC_per_cm2": 24.7, "its_components_along_the_axes_μC_per_cm2": {"c": 24.7}, "quanta_between_branches_μC_per_cm2": {"c": 36.1}, "shifts_along_the_polarisation_Å": {"Fe1": 0.03, "Fe2": -0.1, "Ga1": 0.46, "Ga2": 0.15, "O1": 0.21, "O2": 0.04, "O3": -0.14, "O4": -0.11, "O5": 0.13, "O6": -0.14}, "reference_band_gap_eV": 2.76, "reference_energy_above_the_crystal_meV_per_atom": 107, "reference_structure": {"space_group": "Pnna", "cell": {"a": 4.979, "b": 9.7, "c": 8.449}, "sites": [["Fe", "8e", 0.0441, 0.1135, 0.1821], ["Ga", "8e", 0.0491, 0.1371, 0.5967], ["O", "4c", 0.25, 0, 0.0647], ["O", "4c", 0.25, 0, 0.4076], ["O", "4c", 0.25, 0, 0.7329], ["O", "4d", 0.3638, 0.25, 0.25], ["O", "8e", 0.1066, 0.7237, 0.913]]}}, "structure": {"cell": {"a": 5.088, "b": 8.731, "c": 9.418}, "sites": [["Fe", "4a", 0.1717, 0.0318, 0], ["Fe", "4a", 0.1859, 0.3476, 0.2134], ["Ga", "4a", 0.1733, 0.3472, 0.7957], ["Ga", "4a", 0.1835, 0.6612, 0.9887], ["O", "4a", 0.0124, 0.1693, 0.8563], ["O", "4a", 0.0143, 0.4885, 0.3647], ["O", "4a", 0.0184, 0.8219, 0.872], ["O", "4a", 0.1544, 0.3376, 0.5986], ["O", "4a", 0.159, 0.6685, 0.6239], ["O", "4a", 0.1591, 0.0004, 0.5948]], "relaxed_in": "r²SCAN+U (U = 2.5 eV on Fe)", "starting_structure": "a calculated one from the Materials Project"}, "ground_state": {"method": "r²SCAN+U", "program": "dft", "energy_above_hull_meV_per_atom": 10, "magnetic_order": "ferrimagnetic"}, "notes_on_the_results": {"notes": ["The polarisation is given as this route's and not as the crystal's, since the route carries so little charge for its barrier that a field is unlikely to drive it.", "The shifts of the crystal's sites run from the reference to the crystal, and are measured from the mean of the O atoms. The largest shift in any direction is 0.84 Å, of O.", "The path has a hump, 66% of the way from the crystal to the reference. It may be far smaller or absent on a better path, and another route could be easier. Without the hump, the barrier would be the reference's own height.", "The path has a gap at every point that was calculated.", "Another reference, in space group P2/c, lies 108 meV per atom above the crystal. It gives no polarisation, since the electrons' state and its Berry phase couldn't be followed smoothly to it.", "The search went on to far references, which take a large shear, or a shift of over 1.2 Å for some atom or 0.56 Å as a root mean square. Their paths' values are printed only for comparison, since a real crystal may well not switch by so long a route.", "A far one, in space group Pccn, lies 209 meV per atom above the crystal. Its unrelaxed path's barrier is 221 meV per atom, and it carries 83.5 μC/cm².", "A far one, in space group P2_1/c, lies 112 meV per atom above the crystal. It gives no polarisation, since a point on the way to it couldn't be calculated.", "The remaining notes are on the crystal's structure and ground state.", "Its opposed Fe moments are equal, as in an antiferromagnet, and it counts as ferrimagnetic only because no symmetry relates their sites."]}, "run_times": {"this_property": ["r²SCAN+U relaxation, 5 runs (40 atoms, 24 k-points, spin-polarised): from 22 s (2 steps) to 2.1 min (13 steps) on 16 vCPUs (AMD EPYC), summing to 5.6 min.", "r²SCAN+U single point, 4 runs (40 atoms, spin-polarised): from 27 s (90 k-points) to 73 s (96 k-points) on 16 vCPUs (AMD EPYC), summing to 3.3 min.", "r²SCAN+U single point with band energies, 10 runs (40 atoms, spin-polarised): from 31 s (90 k-points, bands at 11 k-points) to 2.4 min (96 k-points, bands at 71 k-points) on 16 vCPUs (AMD EPYC), summing to 14 min.", "r²SCAN+U single point with Berry-phase polarisation, 45 runs (40 atoms, 45 k-points, spin-polarised): 2.7 to 5.5 min each on 16 vCPUs (AMD EPYC), summing to 2.9 h.", "The learned potential PET-OMat, screening of polarisation-switching paths (40 atoms, 6 paths): 75 s on 4 vCPUs (AMD EPYC).", "r²SCAN+U single point with Berry-phase polarisation, stopped by an error (40 atoms, 45 k-points, spin-polarised): 2.6 min on 16 vCPUs (AMD EPYC).", "r²SCAN+U single point with Berry-phase polarisation, with its SCF unconverged (40 atoms, 45 k-points, spin-polarised): 13 min on 16 vCPUs (AMD EPYC).", "Together these used 57 vCPU-hours."]}}